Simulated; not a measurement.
{"material": "P4/nmm LaOCl(001) on Fm-3m Al(100)", "what": "A dielectric film's permittivity, and the inverse capacitance of its ideal interface, calculated in r²SCAN+rVV10", "check_against_measurements": "The interface capacitance from this method failed its check against measurements, so it is only an ideal, abrupt interface's and shouldn't be taken for a real device's. On six measured capacitors it did worse than guessing, being about 60 m²/F too low for two of amorphous Al₂O₃, for which sapphire stood in, and from 7 too low to 9 too high for the others. The permittivities were far better than guessing, but also missed the bars that were set beforehand: the static one through a few crystals with soft modes, and the electronic one narrowly.", "cell": {"method": "Both lattices are from r²SCAN+rVV10 in VASP, and the electrode is strained to fit the film. This is the pair's smallest fit, whose faces needn't be those that would grow. The learned potential PET-MAD, with D3's dispersion, relaxed 32 placings and chose the endings and how the two lie. r²SCAN+rVV10 in our DFT code then relaxed the stack to 0.01 eV/Å, within any symmetry that it nearly had, and with the electrode's last 3 Å held where that potential left it. The DFT runs have no spin. It wasn't searched for unstable modes, and nothing tests whether the two would react.", "film": {"bulk_lattice_lengths_A": [4.099, 4.099, 6.889], "atoms": 30, "thickness_between_outer_atoms_A": 32.8, "plane_at_the_interface_before_relaxing": "1 Cl"}, "electrode": {"bulk_lattice_lengths_A": [3.978, 3.978, 3.978], "atoms": 10, "thickness_between_outer_atoms_A": 7.8, "plane_at_the_interface_before_relaxing": "2 Al", "strain_in_the_plane": "+3.0% and +3.0%"}, "shortest_distance_across": "3.16 Å, from the electrode's Al to the film's Cl"}, "definitions": "The permittivity is along the film's normal. For a film of thickness t, 1/C per area is t/(ε ε₀) plus this one interface's inverse capacitance, and a capacitor's other interface adds its own. t counts from where the film would begin if all its atoms had the density of its middle, and each Å by which that plane is moved into the film adds 11.29/ε m²/F. A negative value only means that the film acts thinner than t. The added oxide thickness is the same quantity in Å of SiO₂. The electrode's imperfect screening is included. A small part of that, the Fermi level's rise within its bands, was worked out from its levels outside the program. Here t counts from 2.26 Å above the electrode's highest atom. Our DFT code's own output counts t from the input's dielectric_boundary, midway between the two sides, and lacks that small part, so it prints another value.", "with_relaxed_ions": {"method": "r²SCAN+rVV10, on 6×6 k-points with 0.15 eV of Gaussian smearing. A charged sheet over the film draws in 3×10¹² electrons per cm², and the values come from a straight line through the potential's change in the film. The ions relax in its field, at 0 K, with the film free along its normal and in shear but clamped in its plane. Constant forces cancel those that the first relaxation left.", "program": "Our DFT code (PAW, 500 eV)", "known_error": "The permittivity was a median of 4% from measurements at room temperature, on 39 crystals, but four of the five measured above 30 came out 18 to 110% too high. The inverse capacitance failed its check, and in trials on about 40 stacks a thicker film, a tighter relaxation or an electrode's finer k-mesh moved it by up to 0.8 m²/F, but for one that then fell into another structure.", "errors_from_the_lines_bend_and_any_leak_alone": {"permittivity": 0.03, "inverse_capacitance_m2_per_F": 0.05}, "static_permittivity": 10.5, "inverse_interface_capacitance_m2_per_F": 2.1, "added_oxide_thickness_A": 0.7}, "with_frozen_ions": {"method": "r²SCAN+rVV10, on 6×6 k-points with 0.15 eV of Gaussian smearing. A charged sheet over the film draws in 3×10¹² electrons per cm², and the values come from a straight line through the potential's change in the film. The ions are frozen.", "program": "Our DFT code (PAW, 500 eV)", "known_error": "The permittivity was 5% too high on average, against 36 measured crystals. This inverse capacitance wasn't compared with measurements. A k-mesh twice as fine moved it by up to 0.3 m²/F on ten electrodes. VASP repeated it within 0.5 on five of the six stacks that had a value in both codes.", "errors_from_the_lines_bend_and_any_leak_alone": {"permittivity": 0.002, "inverse_capacitance_m2_per_F": 0.03}, "electronic_permittivity": 3.95, "inverse_interface_capacitance_m2_per_F": 4.1, "added_oxide_thickness_A": 1.4}, "bulk_crystal": {"method": "The dielectric response of the film's bulk crystal in r²SCAN+rVV10, along the film's normal, at 0 K and in a fixed cell", "program": "our DFT code", "known_error": "Against measurements, the electronic value was 5% too high on average (41 crystals). The static one was a median of 5% off (43), but up to 60% too high where a mode is soft, and over three times too high in rutile.", "pressure_at_this_lattice_GPa": 0.2, "static_permittivity": 10.5, "electronic_permittivity": 3.95}, "structure": {"about": "As relaxed above. The first 30 atoms are the film's.", "cell_in_the_plane_A": [[4.099, 0.0], [0.0, 4.099]], "symbols": "Cl La O O La Cl Cl La O O La Cl Cl La O O La Cl Cl La O O La Cl Cl La O O La Cl Al Al Al Al Al Al Al Al Al Al", "positions_A": "2.06 0.00 49.77; 0.01 2.05 48.38; 0.01 0.00 47.16; 2.06 2.05 47.16; 2.06 0.00 45.95; 0.01 2.05 44.62; 2.06 0.00 42.81; 0.01 2.05 41.48; 0.01 0.00 40.26; 2.06 2.05 40.26; 2.06 0.00 39.05; 0.01 2.05 37.72; 2.06 0.00 35.91; 0.01 2.05 34.57; 0.01 0.00 33.36; 2.06 2.05 33.36; 2.06 0.00 32.15; 0.01 2.05 30.81; 2.06 0.00 29.00; 0.01 2.05 27.67; 0.01 0.00 26.46; 2.06 2.05 26.46; 2.06 0.00 25.25; 0.01 2.05 23.91; 2.06 0.00 22.10; 0.01 2.05 20.77; 0.01 4.10 19.56; 2.06 2.05 19.56; 2.06 0.00 18.35; 0.01 2.05 17.01; 0.01 2.05 6.00; 0.01 0.00 7.99; 0.01 2.05 9.96; 0.01 0.00 11.91; 0.01 2.05 13.84; 2.06 0.00 6.00; 2.06 2.05 7.99; 2.06 0.00 9.94; 2.06 2.05 11.91; 2.06 0.00 13.84"}, "run_times": ["structure search with the learned potential PET-MAD and D3 (40 atoms): 65 s on 16 vCPUs (AMD EPYC).", "r²SCAN+rVV10 relaxation of the stack in our DFT code (40 atoms): 80 s on 16 vCPUs (AMD EPYC).", "r²SCAN+rVV10 gating of the stack with frozen ions in our DFT code (40 atoms): 102 s on 16 vCPUs (AMD EPYC).", "r²SCAN+rVV10 gating of the stack with relaxed ions in our DFT code (40 atoms): 454 s on 16 vCPUs (AMD EPYC).", "r²SCAN+rVV10 dielectric response of the bulk crystal in our DFT code (6 atoms): 34 s on 16 vCPUs (AMD EPYC)."]}